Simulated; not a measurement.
{"formula": "CsNa3Pb4Br12", "space_group": "Im-3", "property": "relaxed structure and formation energy", "method": {"name": "r²SCAN+rVV10", "program": "dft"}, "notes": ["A learned potential took the relaxation's first steps, and DFT finished it. No distortion of lower symmetry was looked for, except any that an order of spins or orbitals brings, so the crystal may be unstable against one.", "The values with spin–orbit coupling rest on a further run, with no atom moved. All the others leave it out. In our tests on four compounds of Pb, formation energies lay 0.12 eV per atom below measured enthalpies on average without the coupling, and 0.03 below with it.", "The hull is built from a list of measured and predicted phases of these elements, in the same method. Most of those were relaxed by a learned potential and then loosely by DFT, which in a few left the potential's cell as it was.", "Without spin–orbit coupling, which lowers free atoms of Tl, Pb, Bi and Po, the cohesive energy is too high.", "The formation energy is relative to bcc Cs, bcc Na, fcc Pb and solid Br₂.", "Our list of phases has no other structure of this formula, so none was compared.", "Without spin–orbit coupling, the gap in r²SCAN+rVV10 of a halide of Tl or Pb is typically about 10% too narrow.", "With spin–orbit coupling a gap in r²SCAN+rVV10 is usually too narrow, so it needn't be nearer the real one than the gap without."], "values": {"formation_energy_eV_per_atom": -1.335, "energy_above_hull_meV_per_atom": 59, "cohesive_energy_eV_per_atom": 3.05, "band_gap_eV": 2.85, "gap_is_direct": true, "least_direct_gap_eV": 2.85, "density_g_per_cm3": 4.71, "volume_Å3_per_atom": 35.04, "magnetic_order": "none", "formation_energy_with_spin_orbit_eV_per_atom": -1.278, "band_gap_with_spin_orbit_eV": 1.71, "least_direct_gap_with_spin_orbit_eV": 1.71, "dimensions_of_bonding": 3, "is_polar": false, "nearest_neighbours_Å": {"Na–Br": 2.89, "Pb–Br": 3.0, "Cs–Br": 3.99}, "neighbours": {"Cs": "12 Br at 3.99 Å [CsBr₁₂ icosahedron]", "Na": "4 Br at 2.89 Å [NaBr₄ square, angles 85 to 95°]", "Pb": "6 Br at 3.00 Å [PbBr₆ octahedron]", "Br": "1 Na at 2.89 Å, 2 Pb at 3.00 Å and 1 Cs at 3.99 Å"}, "lowest_mixture_of_other_formulas": [{"formula": "CsPb2Br5", "space_group": "I4/mcm", "share_of_atoms": 0.4, "formation_energy_eV_per_atom": -1.345, "structure_is_from": "the Materials Project"}, {"formula": "NaBr", "space_group": "Fm-3m", "share_of_atoms": 0.3, "formation_energy_eV_per_atom": -1.8, "structure_is_from": "the Materials Project"}, {"formula": "PbBr2", "space_group": "Pnma", "share_of_atoms": 0.3, "formation_energy_eV_per_atom": -1.055, "structure_is_from": "the Materials Project"}], "energy_above_that_mixture_meV_per_atom": 59}, "structure": {"cell": {"a": 11.191}, "sites": [["Cs", "2a", 0, 0, 0], ["Na", "6b", 0, 0.5, 0.5], ["Pb", "8c", 0.25, 0.25, 0.25], ["Br", "24g", 0, 0.1755, 0.31]], "relaxed_in": "r²SCAN+rVV10", "before_relaxation": {"source": "a calculated one from the Alexandria database", "space_group": "Im-3", "cell": {"a": 11.381}, "sites": [["Cs", "2a", 0, 0, 0], ["Na", "6b", 0, 0.5, 0.5], ["Pb", "8c", 0.25, 0.25, 0.25], ["Br", "24g", 0, 0.1763, 0.3099]]}}, "notes_on_the_results": {"notes": ["Through its 4 Br, Na shares corners with 8 Pb. Through its 6 Br, Pb shares corners with 6 Na and 6 Pb (Pb–Br–Pb 138°). That count leaves out Cs.", "No moments survive from a start with parallel spins.", "The band gap is direct, at H."], "on_the_method": {"known_error": "On compounds with a large volume per atom in our tests, it missed measured formation enthalpies by 0.06 eV per atom and volumes by 1.7% on average. Its competing phases and elements may have used any of our builds. Put on one zero, their energies agreed within 0.13 meV per atom in nine of ten, but about one magnetic run in fifty ended in another state."}}, "run_times": {"relaxation_and_ground_state": ["The learned potential PET-MAD, first guess at the structure, which DFT may not use (20 atoms): 12 s on 4 vCPUs (Intel Xeon).", "r²SCAN+rVV10 single point, 2 runs (20 atoms): 18 s (2×2×2 k-mesh) and 32 s (3×3×3 k-mesh, spin-polarised) on 4 vCPUs (Intel Xeon).", "r²SCAN+rVV10 relaxation, 2 runs (20 atoms): 10 s (3×3×3 k-mesh, 5 steps) and 18 s (4×4×4 k-mesh, 2 steps) on 16 vCPUs (Intel Xeon).", "r²SCAN+rVV10 single point with band energies, 2 runs (20 atoms, 3×3×3 k-mesh): 13 s (bands at 16 k-points) and 14 s (bands at 25 k-points) on 16 vCPUs (Intel Xeon).", "r²SCAN+rVV10+SOC single point with band energies, 2 runs (20 atoms, 2×2×2 k-mesh): 16 s (with a search for the band edges over many further k-points) and 21 s (bands at 6 k-points) on 16 vCPUs (Intel Xeon).", "Together these used 29 vCPU-minutes."]}}